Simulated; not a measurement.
{"formula": "PaIBr3", "space_group": "C2/m", "property": "electric field gradients and quadrupole couplings", "method": {"name": "r²SCAN+rVV10", "program": "dft", "known_error": "In our tests on 74 crystals, none a known magnet or with a U, 83 quadrupole couplings lay typically 10% from the measured ones, but small ones can be far off, and in four salts with nearly degenerate d orbitals Fe's Mössbauer splittings were mostly 1.6 to 3 times too large."}, "notes": ["The gradients are for atoms at rest. Vzz is the tensor's principal value of largest size. A coupling is the size of eQVzz/h, for the isotope's tabulated quadrupole moment Q (Stone, IAEA, INDC(NDS)-0833, 2021). A site's number counts its element's sites in the structure's order.", "Spin–orbit coupling is left out, which can move the gradients at and beside Pa and I. In our tests it moved some heavy elements' by next to nothing, and Bi's in Bi₂Se₃ by over half.", "The gradients are those of the magnetic state, whose order, uneven filling of the orbitals or slight distortion can give a site a gradient or an asymmetry that the structure's symmetry forbids. Where it makes a site's atoms differ, the largest is given. An NQR line leaves out the hyperfine field of that order, which would split it.", "The remaining notes are on the crystal's structure and ground state.", "Few compounds of Pa have been made, so a missing competing phase is likelier than usual.", "A partly filled 5f shell has several states in r²SCAN, and a calculation can end in one that is up to 0.1 eV per atom above the lowest, with another gap and another ranking of the magnetic orders. An order of the 5f electrons can distort a crystal far more here than it really does: in our tests it strained a cubic one by 3.5%.", "r²SCAN puts the filled 5f levels of protactinium too high and the empty ones too low, so the real gap may be much wider than r²SCAN's, as it was by 1.5 to 2 eV in our tests of three dioxides.", "With spin–orbit coupling a gap in r²SCAN+rVV10 is usually too narrow, so it needn't be nearer the real one than the gap without.", "r²SCAN+rVV10 can choose the wrong magnetic order, or give one to a crystal that really has none."], "caution": "The crystal's structure or ground state is in some doubt; see the notes after the results.", "values": {"sites": {"Pa": {"Vzz_1e21_V_per_m2": null}, "I": {"Vzz_1e21_V_per_m2": -21.8, "asymmetry": 0.2, "isotope": "127I", "quadrupole_coupling_size_MHz": 363, "highest_NQR_line_MHz": 108}, "Br1": {"Vzz_1e21_V_per_m2": -14.3, "asymmetry": 0.35, "Vzz_axis": "at 90° to its shortest bond (to Pa)", "isotope": "79Br", "quadrupole_coupling_size_MHz": 107, "highest_NQR_line_MHz": 54.4}, "Br2": {"Vzz_1e21_V_per_m2": 4.38, "asymmetry": 0.39, "Vzz_axis": "towards a neighbouring Pa", "isotope": "79Br", "quadrupole_coupling_size_MHz": 32.7, "highest_NQR_line_MHz": 16.8}}}, "structure": {"cell": {"a": 13.068, "b": 8.843, "c": 9.264, "beta": 134.27}, "sites": [["Pa", "4e", 0.25, 0.25, 0], ["I", "4i", 0.0186, 0, 0.7809], ["Br", "4i", 0.4493, 0, 0.1761], ["Br", "8j", 0.2322, 0.2579, 0.692]], "relaxed_in": "r²SCAN+rVV10", "starting_structure": "a calculated one from the Alexandria database"}, "ground_state": {"method": "r²SCAN+rVV10", "program": "dft", "energy_above_hull_meV_per_atom": 62, "magnetic_order": "antiferromagnetic", "kind_of_order_is_decided_in_this_method": false}, "notes_on_the_results": {"notes": ["In 10²¹ V/m², Vzz comes out as −40.9 (asymmetry 0.41) at Pa. That isn't given as a value, since the f shell may be partly filled, and this calculation can't be relied on for which of its orbitals are filled.", "By Löwdin's projections, Br1's p orbital along the axis of Vzz holds 1.83 electrons, and the two across it 1.70 each on average; Br2's p orbital along the axis of Vzz holds 1.70 electrons, and the two across it 1.79 each on average. These counts move charge from anions to cations, so they compare only between sites with like neighbours, and to about 0.03 electron. In our tests an imbalance of under 0.2 electron followed the gradient poorly.", "The remaining notes are on the crystal's structure and ground state.", "The crystal's relaxation began in space group Imma with 10 atoms in the primitive cell, and didn't keep that symmetry.", "The ground state's moments on protactinium are the spins alone, without the orbital moments that spin–orbit coupling brings. The real moments on protactinium, and their order, may be quite different, or they may vanish.", "The magnetic order is undecided, since the lowest states are too close to rank with confidence.", "The gap depends on the order: in r²SCAN+rVV10 and on the same k-points, another state, with a net moment of 1.0 μB per formula unit, has a gap that is 0.17 eV narrower."]}, "run_times": {"this_property": ["r²SCAN+rVV10 single point with electric field gradients (20 atoms, 64 k-points, spin-polarised): 4.9 min on 16 vCPUs (Intel Xeon).", "r²SCAN+rVV10 single point (20 atoms, 64 k-points, spin-polarised): 3.6 min on 16 vCPUs (Intel Xeon).", "Together these used 2.3 vCPU-hours."]}}